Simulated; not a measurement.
{"material": "amorphous Si₄₈H₂₈C₁₈N₆ at 1.951 g/cm³", "family": "covalent amorphous films", "design": {"base": "Si", "second": "N", "second_percent": 6, "third": "H", "third_percent": 28, "fourth": "C", "fourth_percent": 18, "packing": 84}, "nominal_atomic_percent": {"C": 18.0, "H": 28.0, "N": 6.0, "Si": 48.0}, "method": "One cell of this glass, which learned potentials quenched from the melt and DFT then relaxed. One cell's values scatter about the glass's. Springs hindered gas molecules from forming while it was hot, and where there is Si they also hinder any O from bonding to C or H. The density is an input. So fast a quench leaves far more dangling bonds than a real film has, and the composition may really crystallise or unmix. VASP then calculated the cells in r²SCAN+rVV10 at one k-point, without spin. A cell counts as relaxed if no force is over 0.15 eV/Å. A learned potential proposes how the ions follow a strain or a field, and directions in which it slides are pinned. That can leave one cell's modulus a fifth too high. The moduli are Voigt's averages, an upper bound. Neighbours are counted within 0.4 Å of the sum of their covalent radii but not across four-membered rings, and their means are over the atoms other than hydrogen. The mean bond length averages each kind of bond's median, and leaves out bonds to hydrogen. The formation energy is from the elements' crystals and molecules, whose runs had their own cutoff and k-meshes, with no correction. The electrons' responses are plain r²SCAN's. The spectrum is of independent electrons on a finer mesh, with the empty bands raised by HSE06's shift. The index is at 633 nm, from ε∞ in a finite field, with that spectrum's dispersion. A defect's absorption can pull a cell's index below √ε∞.", "check_against_measurements": {"summary": "Against measurements on deposited films, at their measured densities, this method's mean error, and its root-mean-square error in a change, were: Young's modulus 15% high and 31% (9 cases, and 4 with no value); index 31% high and 76% (10 cases, and 7 with no value); dielectric constant κ 4% low and 23% (13 cases, and 1 with no value). Over amorphous materials of all sorts, they were 1% high and 2% for 50 bond lengths, and 1% high and 13% for 53 coordination numbers. The index did no better than predicting no change. No formation energy or thermal conductivity was compared.", "properties": {"Young's modulus": {"bar": "missed, with an error in a change of 31%, against a bar of 22% and 143% for predicting no change", "least_change_taken_as_resolved": "37%"}, "dielectric constant κ": {"bar": "missed, with an error in a change of 23%, against a bar of 15% and 40% for predicting no change", "least_change_taken_as_resolved": "27%"}, "mean bond length": {"bar": "missed, with an error in a change of 2.7% among films, against a bar of 2% and 22% for predicting no change", "least_change_taken_as_resolved": "4%"}, "mean coordination number": {"bar": "missed, with an error in a change of 13% (15% among films), against a bar of 10% and 69% for predicting no change", "least_change_taken_as_resolved": "17%"}}, "failed": {"refractive index": "an error in a change of 76%, against a bar of 3.5% and 18% for predicting no change"}}, "caution": "Some of these results are doubtful; see the notes after them.", "atoms_in_the_cell": {"C": 22, "H": 34, "N": 8, "Si": 59}, "density_g_per_cm3": 1.951, "youngs_modulus_gpa": 64.176, "mean_coordination": 3.753, "mean_bond_length_angstrom": 1.993, "formation_energy_ev_per_atom": 0.007, "pressure_gpa": -2.501, "bulk_modulus_gpa": 37.575, "shear_modulus_gpa": 26.402, "electronic_dielectric_constant": 6.55, "hse06_gap_between_levels_at_gamma_ev": 0.762, "failures": [], "structure_from_the_learned_potential": {"cubic_cell_side_angstrom": 12.073, "positions_angstrom": {"C": [[1.663, 3.849, 12.025], [7.704, 8.196, 7.234], [11.232, 4.085, 7.074], [5.603, 9.701, 9.201], [3.264, 5.391, 9.935], [2.003, 0.799, 11.789], [7.852, 11.906, 8.708], [8.317, 3.303, 5.109], [6.979, 2.528, 7.7], [6.742, 1.916, 10.606], [4.929, 8.177, 5.807], [9.353, 6.147, 5.574], [1.404, 2.793, 9.183], [11.23, 4.791, 10.127], [4.976, 11.739, 11.616], [6.56, 5.443, 6.668], [5.825, 1.298, 5.59], [4.383, 3.411, 7.738], [7.963, 7.664, 10.085], [4.903, 0.423, 8.545], [6.425, 4.864, 9.787], [9.513, 2.449, 9.274]], "H": [[8.523, 3.381, 2.292], [10.841, 4.184, 4.361], [3.814, 2.469, 1.114], [10.216, 2.132, 3.443], [5.417, 0.759, 2.08], [2.995, 8.394, 3.863], [2.616, 3.598, 5.557], [3.772, 5.45, 0.62], [2.63, 10.182, 11.633], [0.097, 11.715, 10.551], [5.166, 6.95, 11.089], [4.643, 11.117, 4.471], [5.735, 6.964, 1.796], [5.17, 3.74, 11.932], [6.605, 10.816, 1.612], [8.53, 7.859, 3.502], [7.657, 5.776, 1.232], [7.452, 3.978, 0.11], [11.036, 0.101, 9.27], [3.802, 1.903, 3.767], [9.98, 5.57, 0.538], [3.223, 11.303, 1.605], [9.624, 5.848, 2.888], [4.351, 6.469, 3.657], [0.957, 2.559, 2.294], [6.967, 11.42, 4.11], [1.839, 6.603, 11.989], [6.062, 2.448, 3.084], [8.049, 1.228, 3.259], [5.627, 4.56, 1.892], [5.235, 8.678, 3.11], [7.231, 9.142, 4.677], [1.723, 4.826, 2.528], [11.598, 4.391, 1.666]], "N": [[5.11, 3.938, 4.896], [8.916, 5.482, 8.386], [3.717, 2.29, 10.445], [5.32, 7.078, 8.507], [3.614, 5.808, 6.51], [6.262, 10.67, 6.522], [11.509, 2.076, 11.418], [7.11, 5.673, 3.751]], "Si": [[7.645, 1.828, 6.117], [6.173, 11.175, 8.187], [11.797, 6.517, 9.43], [2.232, 6.992, 9.259], [8.106, 5.783, 9.942], [6.212, 4.16, 8.032], [1.819, 10.611, 5.717], [12.066, 5.927, 7.125], [9.406, 9.105, 7.366], [5.011, 6.081, 9.892], [3.123, 11.751, 8.487], [5.281, 1.792, 7.354], [8.21, 11.269, 10.456], [10.14, 4.193, 8.634], [5.141, 2.345, 4.229], [9.796, 2.448, 11.191], [9.863, 8.22, 9.622], [0.374, 9.153, 1.993], [9.982, 4.325, 5.561], [11.097, 10.848, 0.976], [5.891, 11.617, 5.112], [3.861, 4.169, 6.112], [10.559, 1.132, 8.324], [6.662, 8.196, 8.804], [7.799, 1.726, 9.074], [5.105, 6.627, 6.824], [7.895, 1.051, 11.848], [9.756, 4.808, 11.354], [8.781, 2.499, 3.457], [7.693, 8.75, 11.642], [2.237, 1.217, 9.934], [4.387, 7.899, 4.038], [1.831, 0.543, 6.723], [3.298, 8.899, 6.571], [6.431, 3.638, 11.177], [5.117, 1.069, 10.306], [0.162, 0.496, 11.775], [3.184, 3.619, 9.173], [10.676, 7.489, 5.933], [6.478, 5.735, 2.133], [0.916, 3.911, 1.683], [3.176, 11.435, 0.128], [6.039, 10.305, 10.893], [9.796, 9.832, 11.365], [8.676, 6.433, 3.867], [0.294, 2.416, 7.619], [3.68, 9.353, 8.858], [2.658, 5.395, 11.717], [8.989, 11.823, 7.172], [0.835, 10.656, 3.683], [10.619, 10.864, 3.322], [6.154, 0.033, 1.03], [8.172, 6.326, 6.999], [6.571, 9.042, 5.994], [0.375, 3.433, 10.679], [2.223, 6.779, 6.934], [6.742, 4.573, 5.04], [11.215, 8.698, 3.903], [2.847, 2.414, 0.001]]}}, "structure_relaxed_by_dft": {"cubic_cell_side_angstrom": 12.073, "positions_angstrom": {"C": [[1.651, 3.843, 12.02], [7.716, 8.206, 7.232], [11.248, 4.107, 7.043], [5.636, 9.725, 9.208], [3.249, 5.413, 9.939], [2.024, 0.8, 11.79], [7.873, 11.951, 8.678], [8.302, 3.327, 5.095], [6.974, 2.549, 7.686], [6.754, 1.931, 10.589], [4.929, 8.18, 5.796], [9.344, 6.161, 5.551], [1.425, 2.79, 9.18], [11.235, 4.797, 10.118], [5.002, 11.755, 11.622], [6.565, 5.458, 6.682], [5.825, 1.292, 5.597], [4.373, 3.415, 7.748], [7.96, 7.663, 10.101], [4.91, 0.429, 8.551], [6.415, 4.876, 9.782], [9.525, 2.463, 9.254]], "H": [[8.596, 3.428, 2.275], [10.819, 4.201, 4.326], [3.802, 2.518, 1.149], [10.213, 2.104, 3.49], [5.469, 0.987, 1.961], [3.093, 8.525, 3.778], [2.608, 3.587, 5.568], [3.786, 5.383, 0.633], [2.672, 10.18, 11.683], [0.167, 11.68, 10.531], [5.169, 6.98, 11.097], [4.68, 11.096, 4.443], [5.523, 6.692, 1.744], [5.187, 3.747, 11.955], [6.567, 10.937, 1.712], [8.46, 7.904, 3.549], [7.533, 5.531, 1.27], [7.486, 3.974, 0.077], [11.097, 0.134, 9.268], [3.81, 1.91, 3.753], [9.969, 5.553, 0.529], [3.232, 11.356, 1.642], [9.547, 5.883, 2.853], [4.234, 6.449, 3.707], [0.959, 2.526, 2.289], [7.013, 11.463, 4.121], [1.857, 6.607, 12.042], [6.098, 2.438, 3.127], [8.018, 1.277, 3.212], [5.568, 4.324, 2.09], [5.39, 8.52, 3.083], [7.21, 9.172, 4.663], [1.687, 4.814, 2.529], [11.558, 4.332, 1.645]], "N": [[5.114, 3.925, 4.934], [8.935, 5.486, 8.367], [3.733, 2.304, 10.454], [5.313, 7.108, 8.504], [3.627, 5.813, 6.511], [6.269, 10.677, 6.523], [11.515, 2.055, 11.387], [7.049, 5.688, 3.772]], "Si": [[7.635, 1.855, 6.104], [6.195, 11.188, 8.195], [11.763, 6.542, 9.431], [2.198, 6.983, 9.256], [8.102, 5.799, 9.917], [6.199, 4.17, 8.029], [1.832, 10.652, 5.696], [12.062, 5.951, 7.089], [9.419, 9.132, 7.346], [5.01, 6.113, 9.892], [3.14, 11.751, 8.484], [5.279, 1.794, 7.367], [8.183, 11.261, 10.437], [10.154, 4.198, 8.621], [5.143, 2.343, 4.245], [9.807, 2.448, 11.169], [9.81, 8.288, 9.666], [0.395, 9.137, 1.978], [9.971, 4.345, 5.538], [11.09, 10.789, 0.896], [5.915, 11.615, 5.108], [3.853, 4.168, 6.128], [10.591, 1.15, 8.314], [6.684, 8.218, 8.825], [7.8, 1.747, 9.059], [5.12, 6.643, 6.83], [7.939, 1.051, 11.81], [9.749, 4.804, 11.341], [8.789, 2.527, 3.444], [7.559, 8.366, 11.981], [2.269, 1.219, 9.94], [4.422, 7.887, 4.009], [1.944, 0.604, 6.66], [3.314, 8.933, 6.557], [6.436, 3.642, 11.169], [5.149, 1.052, 10.314], [0.182, 0.483, 11.753], [3.197, 3.624, 9.193], [10.66, 7.53, 5.882], [6.368, 5.565, 2.173], [0.893, 3.885, 1.679], [3.223, 11.448, 0.156], [6.123, 10.244, 10.965], [9.565, 9.729, 11.494], [8.611, 6.465, 3.85], [0.332, 2.436, 7.59], [3.734, 9.394, 8.843], [2.661, 5.39, 11.74], [9.002, 11.884, 7.153], [0.868, 10.669, 3.638], [10.663, 10.898, 3.229], [6.174, 0.112, 1.006], [8.177, 6.338, 6.995], [6.577, 9.051, 5.995], [0.386, 3.425, 10.664], [2.236, 6.772, 6.922], [6.733, 4.585, 5.064], [11.117, 8.705, 3.819], [2.856, 2.421, 0.017]]}}, "notes_on_the_results": {"known_limit": "A later test found that the cells of amorphous Si₄₈H₂₈C₁₈N₆ at 1.951 g/cm³ (a packing of 84) have partly unmixed. On average, Si is 72% of the atoms in a cell's richer half and 31% in the other, where a random mix would give about 55% and 41%. The means over the cells may therefore depend on their size, and needn't be a uniform film's. "}, "run_times": ["melt and quenches on learned NEPs in LAMMPS, and an anneal on PET-MAD-S 1.6, 6 runs (123 to 125 atoms): 4,596 to 8,911 s each on 4 vCPUs (AMD EPYC, Intel Xeon).", "r²SCAN+rVV10 relaxation in VASP, 5 runs (123 to 125 atoms): 714 to 1,972 s each on 16 vCPUs (AMD EPYC, Intel Xeon).", "r²SCAN response to a field in VASP, 2 runs (123 atoms): 2,225 to 3,493 s each on 16 vCPUs (AMD EPYC).", "r²SCAN+rVV10 force constants in VASP, with no result: 526 s on 16 vCPUs (Intel Xeon).", "r²SCAN+rVV10 elastic constants in VASP, 5 runs (123 to 125 atoms): 1,503 to 1,717 s each on 16 vCPUs (AMD EPYC, Intel Xeon).", "HSE06 levels in VASP, 3 runs (123 to 125 atoms): 102 to 178 s each on 16 vCPUs (AMD EPYC).", "r²SCAN optical spectrum in VASP, 3 runs (123 to 125 atoms): 502 to 850 s each on 16 vCPUs (AMD EPYC).", "r²SCAN response to a field in VASP, with no result: 114 s on 16 vCPUs (AMD EPYC).", "r²SCAN response to a field in VASP (again, by damped steps, as the Born charges had missed their sum rule) (123 atoms): 6,477 s on 16 vCPUs (AMD EPYC).", "r²SCAN+rVV10 force constants in VASP (123 atoms): 860 s on 16 vCPUs (AMD EPYC)."]}